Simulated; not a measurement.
{"formula": "SrY(BO3)2", "space_group": "C2/c", "property": "magnetic moments under pressure", "method": {"name": "r²SCAN, from cells of slightly less and more volume with the shape and atoms relaxed, at 0 K", "program": "dft", "known_error": "In our tests of r²SCAN on three strongly magnetic metals, the net moment's fall with pressure was within 12% of the measured one in two of them, but three times too small in YFe₂, and in 29 crystals whose d ln m/d ln V was 1 or more, another meta-GGA found no magnetic order in half, and typically differed by a factor of two in the rest."}, "notes": ["The remaining notes are on the crystal's structure and ground state.", "r²SCAN can give a metal moments that are too large, or that the real one lacks, and can choose the wrong order."], "caution": "Some of these results are doubtful; see the notes after them.", "structure": {"cell": {"a": 8.151, "b": 9.781, "c": 6.677, "beta": 108.24}, "sites": [["Sr", "4e", 0, 0.1381, 0.25], ["Y", "4e", 0, 0.583, 0.25], ["B", "8f", 0.2453, 0.3697, 0.2579], ["O", "8f", 0.0892, 0.3828, 0.1026], ["O", "8f", 0.1902, 0.02, 0.6185], ["O", "8f", 0.1803, 0.2557, 0.6986]], "relaxed_in": "r²SCAN", "starting_structure": "a calculated one from the Alexandria database"}, "values": {"log_moment_slope_with_log_volume": 0.14, "hydrostatic_bulk_modulus_GPa": 68.7}, "ground_state": {"method": "r²SCAN", "program": "dft", "energy_above_hull_meV_per_atom": 113, "magnetic_order": "ferromagnetic", "kind_of_order_is_decided_in_this_method": false}, "notes_on_the_results": {"notes": ["With 2% less and more volume (steps of 0.02 in ln V), and the shape and atoms relaxed, in the same magnetic order, the pressure changes by +1.36 and −1.39 GPa, which is a bulk modulus of 68.7 GPa. Each 1% of volume changes a by −0.38%, b by 0.65% and c by 0.67%, and the angles too.", "The integral of the spin density's size, which is 0.12 μB per atom, changes by −0.33% when squeezed and by +0.23% when stretched, so d ln m/d ln V is 0.14. The net moment doesn't change.", "Its elastic constants didn't settle whether the structure is mechanically stable, and these results are for it with its symmetry kept.", "The remaining notes are on the crystal's structure and ground state.", "The magnetic order is undecided, since a rougher run with opposed spins, which are slight within the atomic spheres, ended near or below parallel spins and wasn't followed up.", "The crystal's carriers and moments are those of holes in its anions' p bands. A functional without exact exchange spreads such holes too far, and so can a hybrid on the same symmetric structure. A real crystal would probably trap them, on single anions or in bonds between two, and not be a magnetic metal."]}, "run_times": {"this_property": ["r²SCAN relaxation in a fixed cell, 9 runs (20 atoms, 360 k-points, spin-polarised): from 28 s (4 steps) to 2.4 min (6 steps) on 16 vCPUs, summing to 13 min."]}}